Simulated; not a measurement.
{"formula": "BiScWO6", "space_group": "P-31c", "property": "refractive index and optical absorption", "method": {"name": "r²SCAN by independent particles, moved to HSE06's gap, without excitons, local fields, phonons or spin–orbit coupling", "program": "dft", "known_error": "In our tests on 54 crystals with direct gaps over 1.2 eV, it missed the refractive index measured below the gap by 3% on average, while Abbe numbers were about a quarter too high, and absorption near the edge was often only half the measured."}, "notes": ["If p, d or f levels of Bi and W form a band edge, spin–orbit coupling mixes them, which can brighten a weak or forbidden transition, though not one that parity forbids, and can shrink the spread between polarisations.", "The onsets share the error of HSE06's gap. In our tests on 25 oxides of early transition metals to which it gave 2 to 4 eV, HSE06 missed the measured gap, mostly an edge of absorption, by 0.4 eV on average, and was usually too wide.", "The remaining notes are on the crystal's structure and ground state.", "The gap in r²SCAN is typically 20 to 30% too narrow, by our tests.", "With spin–orbit coupling a gap in r²SCAN is usually too narrow, so it needn't be nearer the real one than the gap without."], "caution": "Some of these results are doubtful; see the notes after them.", "structure": {"cell": {"a": 5.317, "c": 9.769}, "sites": [["Bi", "2b", 0, 0, 0], ["Sc", "2c", "1/3", "2/3", 0.25], ["W", "2d", "2/3", "1/3", 0.25], ["O", "12i", 0.0239, 0.377, 0.6402]], "relaxed_in": "r²SCAN", "starting_structure": "a calculated one from the Alexandria database"}, "values": {"refractive_index_at_long_wavelengths": 2.36, "electronic_permittivity": 5.55, "refractive_index_at_589_nm": 2.48, "refractive_index_at_589_nm_by_polarisation": {"across c": 2.48, "along c": 2.47}, "birefringence_at_long_wavelengths": 0.026, "birefringence_at_589_nm": 0.014, "abbe_number": null, "onset_of_direct_absorption_at_1_per_μm_eV": 3.2, "onset_above_band_gap_eV": 0.71, "onset_of_direct_absorption_at_10_per_μm_eV": 3.76, "direct_absorption_at_589_nm_per_μm": 0, "efficiency_of_an_ideal_solar_cell_0.5_μm_thick_by_direct_absorption_percent": 2.0}, "ground_state": {"method": "r²SCAN", "program": "dft", "energy_above_hull_meV_per_atom": 41, "magnetic_order": "none"}, "notes_on_the_results": {"notes": ["Every transition is moved up by 0.73 eV, which makes the least direct gap 3.12 eV, as in HSE06. The band gap in HSE06 is 2.50 eV, and without phonons nothing is absorbed between the two.", "The transition across r²SCAN's least direct gap, at Γ, is weak: its Kane energy 2|p|²/m is 0.78 eV, as a mean over polarisations (1.2 across c and 0.00 along c). That is summed over the 2 transitions within about 0.03 eV of the lowest. The first transition at that point whose mean Kane energy is 1 eV or more lies 1.87 eV higher.", "Some polarisation reaches 1 per μm at 3.16 eV, and at 3.50 eV all of them do, a spread of 0.34 eV. By axis, it is first reached at 3.16 eV across c and 3.50 eV along c.", "Up to 10 eV, the mean ε₂, smoothed, has peaks of 5.5 at 4.1 eV, 7.2 at 5.3 eV, 7.1 at 7.2 eV and 3.6 at 9.7 eV.", "The mean index rises by 0.1064 from 656 to 486 nm, for an Abbe number of 13.9, which doesn't count, since with phonons the crystal would absorb some of that light across its indirect gap.", "Sunlight (AM1.5G) offers 6.2 mA/cm² above the band gap of 2.50 eV, of which a film 500 nm thick on a mirror, with no reflection at its front, absorbs 1.0 by direct transitions. With only the radiative loss of a perfect absorber with that gap, a film's efficiency would be 2.0%. With so indirect a gap a real film also absorbs with a phonon's help, as silicon does, and could be far more efficient.", "Spin–orbit coupling, which is left out, narrows the least direct gap by 0.46 eV, and may move the onsets by as much. A solar cell's efficiency could be far from this one."]}, "run_times": {"this_property": ["HSE06 single point (18 atoms, 48 k-points): 18 s on 16 vCPUs (AMD EPYC).", "r²SCAN single point with independent-particle optics, 2 runs (18 atoms, 75 k-points): 20 s (1 k-point for the optics, 46 empty bands) and 5.5 min (73 empty bands) on 4 vCPUs (AMD EPYC).", "Together these used 28 vCPU-minutes."]}}